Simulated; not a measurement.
{"formula": "Mg2MnSbO6", "space_group": "P2_1/m", "property": "band gap", "method": {"name": "HSE06, without phonons or spin–orbit coupling, but for the values that name the coupling", "program": "dft", "known_error": "In our tests on 44 magnetic insulators of 3d metals, HSE06 missed the measured gap, mostly an edge of absorption, by 0.7 eV on average, and was usually too wide."}, "notes": ["Whether the gap is direct is judged in the zone of the magnetic cell, which is twice as large as the crystal's primitive cell and folds its bands.", "Excitations within a partly filled d shell can absorb light far below this gap.", "That is with the moments along c, and is only an estimate, since a magnet's band edges may be other states in the two methods.", "The remaining notes are on the crystal's structure and ground state.", "Another structure of this formula, one from Alexandria in space group P1, lies 55 meV per atom below the crystal.", "r²SCAN+U can choose the wrong magnetic order, or give one to a crystal that really has none."], "values": {"band_gap_eV": 2.51, "gap_type": "indirect", "least_direct_gap_eV": 2.71, "band_gap_with_spin_orbit_eV": 2.51, "sizes_of_the_largest_moments_within_atomic_spheres_μB": {"Mn": 3.34}}, "structure": {"cell": {"a": 5.244, "b": 7.451, "c": 5.344, "beta": 94.72}, "sites": [["Mg", "2e", 0.0261, 0.25, 0.5694], ["Mg", "2e", 0.5331, 0.25, 0.0276], ["Mn", "2a", 0, 0, 0], ["Sb", "2d", 0.5, 0, 0.5], ["O", "2e", 0.6336, 0.25, 0.4202], ["O", "2e", 0.892, 0.25, 0.9273], ["O", "4f", 0.1687, 0.063, 0.3208], ["O", "4f", 0.3438, 0.0705, 0.8015]], "relaxed_in": "r²SCAN+U (U = 1.7 eV on Mn)", "starting_structure": "a calculated one from the Alexandria database"}, "ground_state": {"method": "r²SCAN+U", "program": "dft", "energy_above_hull_meV_per_atom": 84, "band_gap_eV": 1.12, "band_gap_with_spin_orbit_eV": 1.12, "magnetic_order": "antiferromagnetic"}, "notes_on_the_results": {"notes": ["Spin–orbit coupling doesn't change the gap in r²SCAN+U on this structure, and so is taken not to change HSE06's."]}, "run_times": {"this_property": ["HSE06 single point with band energies (40 atoms, 16 k-points, bands at 4 k-points, spin-polarised): 67 s on 16 vCPUs (AMD EPYC)."]}}